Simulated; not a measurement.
{"formula": "CuAg4Au5", "space_group": "P4/mmm", "property": "band gap", "method": {"name": "HSE06, without phonons or spin–orbit coupling", "program": "dft", "known_error": "In our tests HSE06 closed several narrow gaps, of up to 0.3 eV, and an optical one of 0.75 eV. A zero can also be false where the real crystal has a lower symmetry."}, "values": {"band_gap_eV": 0.0, "band_gap_with_spin_orbit_eV": null}, "structure": {"cell": {"a": 2.888, "c": 20.134}, "sites": [["Cu", "1a", 0, 0, 0], ["Ag", "2g", 0, 0, 0.19], ["Ag", "2g", 0, 0, 0.3967], ["Au", "1d", 0.5, 0.5, 0.5], ["Au", "2h", 0.5, 0.5, 0.086], ["Au", "2h", 0.5, 0.5, 0.2933]], "relaxed_in": "r²SCAN", "starting_structure": "a calculated one from the Alexandria database"}, "ground_state": {"method": "r²SCAN", "program": "dft", "energy_above_hull_meV_per_atom": 0, "band_gap_eV": 0.0, "band_gap_with_spin_orbit_eV": 0.0, "magnetic_order": "none"}, "notes_on_the_results": {"notes": ["HSE06 with spin–orbit coupling wasn't run, since so plain a metal would have no gap with it either."]}, "run_times": {"this_property": ["HSE06 single point with band energies (10 atoms, 98 k-points, bands at 9 k-points): 23 s on 16 vCPUs (AMD EPYC)."]}}